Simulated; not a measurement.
{"capacitor": "A film of tetragonal (P4mm) BaTiO₃ (001), 9 cation planes thick, ending in BaO, at the polar bulk's lattice, between Pt(001) electrodes", "model": "It's a periodic stack at 0 K, which starts as one domain with abrupt, coherent interfaces, though the search may move their outermost anions. One slab of the electrode joins the film's top to the next image's bottom, which shorts the capacitor. The cell's area is 15.7 Å², each plane has 1 of the film's cations, and the electrodes are strained onto it. All but three planes at each face of the film move sideways as one, so in its middle the octahedra can't tilt, nor the film polarise in its plane. Each electrode is centred on the fourfold axis of a simple perovskite's cell, and the stack is held to whatever symmetry it has.", "method": "Plane-wave PAW DFT in VASP 6.6.1 at 520 eV, with 6 irreducible k-points, Gaussian smearing of 0.15 eV and no spin. For each face the learned potential PET-MAD proposed structures, from the registries that keep a simple perovskite's fourfold axis, at one orientation of the electrode. Where it found several low ones, they were ranked by three DFT steps each, in a film of 9 cation planes whose middle was held as in the bulk. The whole stack's atoms and its third cell vector were then relaxed in r²SCAN+rVV10, with PET-MAD proposing the steps. Every other method is a single point on that structure. A barrier is the distance from the Fermi level to the film's band edge, extrapolated to its outermost cations along the straight line of the electrostatic potential at its middle's atoms, whose slope is the field. In a polar (001) fluorite that line is fitted with a tail from each face, which falls to 31% a plane, so its field is the one that the middle would have without the faces' distortions. r²SCAN+rVV10's edges are those of a crystal that repeats the film's middle, on a Γ-centred mesh and without spin–orbit coupling. Each other method's edges are those, moved by its difference from r²SCAN+rVV10 in the bulk. r²SCAN+rVV10, PBEsol, LDA and RPBE, whose gaps are too small, are each self-consistent in the whole stack, as is TASK, whose gap is wider. The values with HSE06's edges keep r²SCAN+rVV10's potential and Fermi level in the stack. The polarisation is the Berry phase of the crystal that repeats the middle, and the displacement field adds the electrons' response to the film's field, by PBEsol's optical permittivity. A layer's offset is null where it lacks a fifth or more of the bulk's anions. A contact is a pair within 1.2 times the sum of its covalent radii, and isn't a bond where anions lie between two metals.", "known_errors": "These ideal interfaces miss our marks against measured ones, which are rough, oxidised and full of defects. Our 52 barriers with HSE06's edges are a mean of 0.6 eV (28%) off, counting three that we couldn't calculate as wholly wrong, and their changes between electrodes 0.47 eV (94%), with 71% of signs right. In GaN the Fermi level always came out too near the valence band, by up to 1.2 eV. In our own tests, HSE06 in the whole stack differed from its edges alone by a mean of 0.15 eV, and by up to 0.7 (25%). An electrode twice as thick moved two stacks' barriers by up to 0.07 eV (3%), and Quantum ESPRESSO matched VASP's PBEsol barriers to a mean of 0.01 eV (under 1%). The barriers' changes on switching also miss our mark. Eight are a mean of 0.7 eV (130%) from measured ones, which is worse than guessing no change. SrRuO₃'s screening length on BaTiO₃ is 2.1 and 3.4 times two measured ones. An electrode twice as thick moved two stacks' changes by 0.05 eV (14 and 10%). Faces of nearly the same energy can have very different barriers, and the search can miss a lower one. Between HfO₂, Hf₀.₅Zr₀.₅O₂ and ZrO₂ on one electrode, beyond the usual shift between those films, 30% of the barriers differed by over 0.25 eV (14% of their mean), and the worst by 2.5 eV, which can reverse the change on switching. So such a difference may come from the face that was found, and not from the film or electrode.", "doubts": ["Some of these results are doubtful; see the notes after them."], "the_film's_bulk": {"lattice": "stress-free", "atoms_in_its_cell": 5, "that_cell's_r²SCAN+rVV10_edges_A": [3.965, 3.965, 4.061], "angles_deg": [90.0, 90.0, 90.0], "gaps_eV": {"r²SCAN+rVV10": 2.23, "PBEsol": 1.83, "LDA": 1.78, "RPBE": 1.91, "TASK": 2.62, "HSE06": 3.33}, "the_polar_phase's_r²SCAN+rVV10_polarisation_across_the_film_uC_per_cm2": 34.4, "its_PBEsol_optical_permittivity": 5.65}, "the_electrodes": {"crystal": "fcc Pt", "face": "Pt(001)", "r²SCAN+rVV10_bulk_a_b_c_A": [3.935, 3.935, 3.935], "principal_strains_to_fit_the_film_percent": [0.8, 0.8], "atomic_planes": 5, "atoms_in_its_first_plane": {"Pt": 2}}, "on_switching": {"about": "The downward state is the upward one inverted. Each electrode keeps one registry in both polarities, but its bonding can change. The effective screening length is ε₀ times the barrier's change over the displacement field's, and is negative where that bonding outweighs the imperfect screening."}, "polarised_upwards": {"outcome": "It stays polar, with 120% of the bulk's polarisation across its middle.", "between_the_outermost_cation_planes_A": 16.31, "barriers_at_the_bottom_and_top_eV": {"HSE06's edges on r²SCAN+rVV10's line-up": {"for_electrons": [1.0, 1.26], "for_holes": [2.35, 2.09]}, "r²SCAN+rVV10": {"for_electrons": [0.61, 0.87], "for_holes": [1.63, 1.37]}, "PBEsol": {"for_electrons": [0.47, 0.7], "for_holes": [1.37, 1.14]}, "LDA": {"for_electrons": [0.43, 0.61], "for_holes": [1.36, 1.18]}, "RPBE": {"for_electrons": [0.51, 0.73], "for_holes": [1.41, 1.19]}, "TASK": {"for_electrons": [0.78, 1.07], "for_holes": [1.86, 1.57]}, "PBEsol_on_a_finer_k-mesh": {"for_electrons": [0.48, 0.74], "for_holes": [1.36, 1.1]}}, "r²SCAN+rVV10_in_the_middle": {"upward_polarisation_of_its_structure_at_no_field_uC_per_cm2": 41.1, "upward_displacement_field_uC_per_cm2": 41.9, "strain_across_the_film_percent": 0.8}, "r²SCAN+rVV10_cation_planes_from_the_bottom": {"height_A": [0.0, 2.03, 4.02, 6.13, 8.11, 10.22, 12.21, 14.33, 16.31], "cations'_offset_above_their_layer's_anions_A": [0.38, 0.15, 0.17, 0.17, 0.16, 0.17, 0.17, 0.16, 0.2], "that_offset_in_the_bulk_A": [0.13, 0.14, 0.13, 0.14, 0.13, 0.14, 0.13, 0.14, 0.13], "states_at_the_Fermi_level_per_eV_and_cation": [0.013, 0.022, 0.00029, 0.0015, 1.3e-05, 0.00057, 0.00013, 0.0066, 0.019], "cations'_mean_Bader_charge_e": [1.51, 2.26, 1.57, 2.28, 1.57, 2.28, 1.57, 2.26, 1.54]}, "r²SCAN+rVV10_interfaces": {"bottom": {"outermost_cations_to_the_electrode's_first_plane_A": 2.68, "that_plane's_buckling_A": 0.44, "outermost_non-metals'_heights_beyond_those_cations_A": {"O": [0.38]}, "contacts_from_the_film_to_the_electrode": [{"pair": "O–Pt", "per_nm2": 6.4, "shortest_and_mean_A": [2.08, 2.08]}, {"pair": "Ba–Pt", "per_nm2": 31.8, "shortest_and_mean_A": [2.9, 3.57]}], "Bader_charge_of_the_electrode's_nearer_half_e_per_nm2": 0.03, "outermost_non-metals'_mean_Bader_charges_e": {"O": -1.17}, "search": "PET-MAD relaxed 4 structures, and DFT tried 2. In J/m² over the chosen one, as the mean of both polarities, they had 0.00, 0.37 in r²SCAN+rVV10, roughly, and 0.00, 0.12 on PET-MAD."}, "top": {"outermost_cations_to_the_electrode's_first_plane_A": 3.11, "that_plane's_buckling_A": 0.03, "outermost_non-metals'_heights_beyond_those_cations_A": {"O": [-0.2]}, "contacts_from_the_film_to_the_electrode": [{"pair": "Ba–Pt", "per_nm2": 31.8, "shortest_and_mean_A": [3.13, 3.96]}], "Bader_charge_of_the_electrode's_nearer_half_e_per_nm2": -1.88, "outermost_non-metals'_mean_Bader_charges_e": {"O": -1.22}, "search": "PET-MAD relaxed 4 structures, and DFT tried 2. In J/m² over the chosen one, as the mean of both polarities, they had 0.00, 0.37 in r²SCAN+rVV10, roughly, and 0.00, 0.12 on PET-MAD."}}, "r²SCAN+rVV10_structure": {"formula": "Ba5O13Ti4Pt10", "cell_A": [[3.965, 0.0, 0.0], [0.0, 3.965, 0.0], [0.0, 0.0, 29.878]], "atoms_x_y_z_A": "Pt 1.98 0.00 -4.67; Pt 0.00 1.98 -4.67; Pt 0.00 0.00 -2.90; Pt 1.98 1.98 -2.46; O 1.98 1.98 -0.38; Ba 0.00 0.00 0.00; O 1.98 0.00 1.89; O 0.00 1.98 1.89; Ti 1.98 1.98 2.03; O 1.98 1.98 3.85; Ba 0.00 0.00 4.02; O 1.98 0.00 5.96; O 0.00 1.98 5.96; Ti 1.98 1.98 6.13; O 1.98 1.98 7.95; Ba 3.97 0.00 8.11; O 1.98 0.00 10.05; O 0.00 1.98 10.05; Ti 1.98 1.98 10.22; O 1.98 1.98 12.03; Ba 0.00 0.00 12.21; O 1.98 0.00 14.17; O 0.00 1.98 14.17; Ti 1.98 1.98 14.33; O 1.98 1.98 16.12; Ba 0.00 0.00 16.31; Pt 1.98 1.98 19.40; Pt 0.00 0.00 19.44; Pt 1.98 0.00 21.33; Pt 0.00 1.98 21.33; Pt 1.98 1.98 23.25; Pt 0.00 0.00 23.29"}}, "notes_on_the_results": {"doubts": ["The film is too thin for its middle to be clear of its faces' distortions. "]}, "run_times": ["r²SCAN+rVV10 relaxation of the film's bulk crystal in VASP (5 atoms): 494 s on 32 vCPUs (AMD EPYC).", "r²SCAN+rVV10, PBEsol, LDA, RPBE, TASK band edges of the film's bulk crystal in VASP (5 atoms): 51 s on 32 vCPUs (AMD EPYC).", "HSE06 band edges of the film's bulk crystal in VASP (5 atoms): 881 s on 32 vCPUs (AMD EPYC).", "r²SCAN+rVV10 Berry phases and PBEsol optical permittivity of the film's bulk crystal in VASP (5 atoms): 1,003 s on 32 vCPUs (AMD EPYC).", "r²SCAN+rVV10 relaxation of an electrode's bulk crystal in VASP (4 atoms): 309 s on 16 vCPUs (AMD EPYC).", "search for an interface's structure with the learned potential PET-MAD, 2 runs (27 atoms): 28 to 29 s each on 8 vCPUs (AMD EPYC).", "first relaxation of a capacitor with the learned potential PET-MAD, 2 runs (32 atoms): 14 to 15 s each on 8 vCPUs (AMD EPYC).", "r²SCAN+rVV10 relaxation of a capacitor in VASP, with steps from PET-MAD, 3 runs (32 atoms): 360 to 813 s each on 32 vCPUs (AMD EPYC, Intel Xeon).", "r²SCAN+rVV10 single point of a capacitor in VASP, with Bader charges by critic2 (32 atoms): 172 s on 32 vCPUs (Intel Xeon).", "PBEsol, LDA, RPBE single points of a capacitor in VASP (32 atoms): 136 s on 32 vCPUs (AMD EPYC).", "PBEsol single point of a capacitor in VASP (32 atoms): 109 s on 32 vCPUs (AMD EPYC).", "r²SCAN+rVV10 single point of a capacitor with spin in VASP (32 atoms): 424 s on 32 vCPUs (Intel Xeon).", "TASK single point of a capacitor in VASP (32 atoms): 149 s on 32 vCPUs (AMD EPYC).", "r²SCAN+rVV10 band edges and Berry phase of a crystal that repeats the film's middle in VASP (5 atoms): 112 s on 32 vCPUs (Intel Xeon)."]}